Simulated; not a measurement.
{"formula": "C10H6N2S3", "space_group": "P2_1", "property": "Bader charges", "method": {"name": "r²SCAN+rVV10, with Bader's analysis of the density", "program": "our DFT code", "known_error": "In our tests on over 100 crystals, our DFT code's and VASP's mean charges of an element differed by 0.01 e in the median, and by about 0.3 e at most, in perchlorates, where our DFT code's match a calculation with all the electrons."}, "notes": ["Sites are numbered by element in the order of the structure's list, and are given only where an element's atoms differ by 0.05 e or more.", "A Bader charge is not an oxidation state: in a salt it's usually smaller, and in an alloy it also counts how the atoms share the space.", "Our own script averages the atoms' charges, and gives any maximum of the density on a bond between two like atoms of a non-metal or metalloid to those atoms.", "The remaining notes are on the crystal's structure and ground state.", "In a crystal of molecules, the gap in r²SCAN+rVV10 was typically 35 to 45% narrower than by G₀W₀ in our tests."], "values": {"mean_charges_e": {"C": 0.12, "H": 0.1, "N": -1.33, "S": 0.28}, "charges_of_unlike_sites_e": {"C1": 0.55, "C2": 0.58, "C3": -0.04, "C4": 0.42, "C5": -0.01, "C6": 0.36, "C7": -0.2, "C8": -0.67, "C9": 0.4, "C10": -0.21, "H1": 0.13, "H2": 0.13, "H3": 0.05, "H4": 0.08, "H5": 0.08, "H6": 0.14, "N1": -1.3, "N2": -1.35, "S1": 0.34, "S2": 0.19, "S3": 0.32}, "mean_basin_volumes_Å3": {"C": 10.2, "H": 5.9, "N": 14.0, "S": 26.1}}, "structure": {"cell": {"a": 3.75, "b": 10.599, "c": 12.545, "beta": 98.39}, "sites": [["C", "2a", 0.0092, 0, 0.4769], ["C", "2a", 0.0634, 0.1034, 0.3212], ["C", "2a", 0.0916, 0.8843, 0.4355], ["C", "2a", 0.1284, 0.7346, 0.1756], ["C", "2a", 0.1445, 0.9928, 0.2706], ["C", "2a", 0.1592, 0.8812, 0.3292], ["C", "2a", 0.2273, 0.6114, 0.1637], ["C", "2a", 0.3938, 0.3777, 0.135], ["C", "2a", 0.4042, 0.6651, 0.3382], ["C", "2a", 0.4036, 0.568, 0.2656], ["H", "2a", 0.0244, 0.2981, 0.8804], ["H", "2a", 0.0926, 0.7991, 0.4839], ["H", "2a", 0.0526, 0.5054, 0.4412], ["H", "2a", 0.0552, 0.1916, 0.277], ["H", "2a", 0.2037, 0.9958, 0.1887], ["H", "2a", 0.5139, 0.6728, 0.4222], ["N", "2a", 0.0049, 0.6089, 0.5774], ["N", "2a", 0.2364, 0.7659, 0.2821], ["S", "2a", 0.1818, 0.5023, 0.0606], ["S", "2a", 0.4467, 0.2377, 0.083], ["S", "2a", 0.4482, 0.9135, 0.7305]], "relaxed_in": "r²SCAN+rVV10", "starting_structure": "a measured one from the Crystallography Open Database"}, "ground_state": {"method": "r²SCAN+rVV10", "program": "our DFT code", "energy_above_hull_meV_per_atom": 274, "magnetic_order": "none"}, "notes_on_the_results": {"notes": ["The remaining notes are on the crystal's structure and ground state.", "Its volume ends 5% smaller than in the measured structure from which it began. The calculation leaves out thermal and zero-point expansion."]}, "run_times": {"this_property": ["Our DFT code, r²SCAN+rVV10 single point with Bader charges (42 atoms, 90 k-points): 41 s on 16 vCPUs (AMD EPYC)."]}}